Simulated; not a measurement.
{"formula": "Pd7AuGe2", "space_group": "I4/mmm", "property": "Bader charges", "method": {"name": "r²SCAN, with Bader's analysis of the density", "program": "our DFT code", "known_error": "In our tests on over 100 crystals, our DFT code's and VASP's mean charges of an element differed by 0.01 e in the median, and by about 0.3 e at most, in perchlorates, where our DFT code's match a calculation with all the electrons."}, "notes": ["Sites are numbered by element in the order of the structure's list, and are given only where an element's atoms differ by 0.05 e or more.", "A Bader charge is not an oxidation state: in a salt it's usually smaller, and in an alloy it also counts how the atoms share the space.", "Our own script averages the atoms' charges, and gives any maximum of the density on a bond between two like atoms of a non-metal or metalloid to those atoms.", "Electrons between the atoms, as in an electride, count as an atom's unless the density has a maximum there.", "The values leave out spin–orbit coupling."], "structure": {"cell": {"a": 4.024, "c": 19.797}, "sites": [["Pd", "2a", 0, 0, 0], ["Pd", "4d", 0, 0.5, 0.25], ["Pd", "8g", 0, 0.5, 0.1015], ["Au", "2b", 0, 0, 0.5], ["Ge", "4e", 0, 0, 0.1732]], "relaxed_in": "r²SCAN", "starting_structure": "a calculated one from the Alexandria database"}, "values": {"mean_charges_e": {"Pd": -0.13, "Au": -0.19, "Ge": 0.56}, "charges_of_unlike_sites_e": {"Pd1": -0.03, "Pd2": -0.21, "Pd3": -0.12}, "mean_basin_volumes_Å3": {"Pd": 16.8, "Au": 18.0, "Ge": 12.5}}, "ground_state": {"method": "r²SCAN", "program": "our DFT code", "energy_above_hull_meV_per_atom": 26, "magnetic_order": "none"}, "run_times": {"this_property": ["Our DFT code, r²SCAN single point with Bader charges (10 atoms, 576 k-points): 22 s on 4 vCPUs (AMD EPYC)."]}}